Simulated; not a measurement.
{"formula": "C11H15NO", "space_group": "P-1", "property": "orbital make-up of the electronic states", "method": {"name": "r²SCAN+rVV10, with Löwdin's projections of the states", "program": "our DFT code", "known_error": "In our tests on 61 crystals, our DFT code and VASP agreed within 0.05 eV on a centre and 1 point on a share nine times in ten, but another choice of orbitals often changes a share by 10 to 60% of itself, and typically moves a centre by 0.1 eV, or by 0.3 for an early metal's d and 0.7 for a metal's p."}, "notes": ["Our DFT code projects the states on free atoms' orbitals, made orthogonal by Löwdin's method, and our own script averages over energy, so counts and shares are approximate.", "A shell's centre is the mean energy of the middle 80% of its filled states, over all its element's atoms, and its marks are the means around their 10% and 90% points. Its count includes its share of the bonds, so a formally empty shell has one too.", "Energies are from the valence-band top, and states are counted down to −12 eV. A shell may have gaps between its marks, so its centre is a mean and needn't be a level. Weight in a distant band can pull a mark far out, and the centre too.", "The shares of the highest filled and the lowest empty state are means over any states that are degenerate with them. Those within 0.3 eV can differ, since a flatter band nearby can outweigh that state.", "The rest of the states lies in shells that aren't named, such as most elements' outer s, or in no orbital, as between the atoms.", "The remaining notes are on the crystal's structure and ground state.", "In a crystal of molecules, the gap in r²SCAN+rVV10 was typically 35 to 45% narrower than by G₀W₀ in our tests."], "caution": "Some of these results are doubtful; see the notes after them.", "values": {"filled_shells": {"C 2p": {"electrons_per_atom": 2.9, "centre_eV": -4.31, "lower_mark_eV": -8.5, "upper_mark_eV": -1.1}, "H 1s": {"electrons_per_atom": 0.7, "centre_eV": -5.11, "lower_mark_eV": -10.1, "upper_mark_eV": -2.4}, "O 2p": {"electrons_per_atom": 4.7, "centre_eV": -2.61, "lower_mark_eV": -6.5, "upper_mark_eV": -0.2}, "N 2p": {"electrons_per_atom": 3.7, "centre_eV": -4.75, "lower_mark_eV": -9.2, "upper_mark_eV": -0.3}}, "shares_within_0.3_eV_of_the_valence_band_top_percent": {"C 2p": 45, "O 2p": 30, "N 2p": 18, "H 1s": 5, "the rest": 2}, "shares_within_0.3_eV_of_the_conduction_band_bottom_percent": {"C 2p": 87, "H 1s": 2, "O 2p": 1, "N 2p": 1, "the rest": 9}, "shares_of_the_highest_filled_state_percent": {"C 2p": 59, "O 2p": 23, "N 2p": 12, "H 1s": 4, "the rest": 1}, "shares_of_the_lowest_empty_state_percent": {"C 2p": 85, "O 2p": 2, "H 1s": 2, "N 2p": 1, "the rest": 10}}, "structure": {"cell": {"a": 4.864, "b": 9.695, "c": 10.447, "alpha": 82.12, "beta": 83.92, "gamma": 77.49}, "sites": [["C", "2i", 0.0063, 0.2022, 0.3012], ["C", "2i", 0.0355, 0.8138, 0.9329], ["C", "2i", 0.0734, 0.1717, 0.5331], ["C", "2i", 0.1435, 0.2221, 0.1638], ["C", "2i", 0.1881, 0.3751, 0.1322], ["C", "2i", 0.2518, 0.2241, 0.6172], ["C", "2i", 0.2867, 0.3647, 0.5972], ["C", "2i", 0.382, 0.1327, 0.7181], ["C", "2i", 0.4256, 0.6783, 0.2216], ["C", "2i", 0.4451, 0.4138, 0.6776], ["C", "2i", 0.4568, 0.819, 0.2018], ["H", "2i", 0.0116, 0.5488, 0.8545], ["H", "2i", 0.0731, 0.9218, 0.9089], ["H", "2i", 0.0701, 0.1954, 0.9697], ["H", "2i", 0.0717, 0.0598, 0.5661], ["H", "2i", 0.1454, 0.7697, 0.4585], ["H", "2i", 0.1906, 0.436, 0.5175], ["H", "2i", 0.2407, 0.7408, 0.933], ["H", "2i", 0.2718, 0.3932, 0.0314], ["H", "2i", 0.3375, 0.3951, 0.1946], ["H", "2i", 0.2984, 0.6409, 0.16], ["H", "2i", 0.3521, 0.1512, 0.1607], ["H", "2i", 0.3855, 0.1879, 0.3747], ["H", "2i", 0.3559, 0.0231, 0.733], ["H", "2i", 0.3551, 0.8912, 0.1238], ["H", "2i", 0.4657, 0.5242, 0.6613], ["O", "2i", 0.2492, 0.7983, 0.678], ["N", "2i", 0.1761, 0.1891, 0.397]], "relaxed_in": "r²SCAN+rVV10", "starting_structure": "a measured one from the Crystallography Open Database"}, "ground_state": {"method": "r²SCAN+rVV10", "program": "our DFT code", "energy_above_hull_meV_per_atom": 106, "magnetic_order": "none"}, "notes_on_the_results": {"notes": ["What a shell has below the lowest energy that is counted, as in the 2s bands of N, O and F, is left out, so its count can be short. That limit may run through a band here, so the marks and centres of H 1s may depend on it.", "The remaining notes are on the crystal's structure and ground state.", "Its volume ends 6% smaller than in the measured structure from which it began. The calculation leaves out thermal and zero-point expansion."]}, "run_times": {"this_property": ["Our DFT code, r²SCAN+rVV10 single point with density of states (56 atoms, 54 k-points, 432-point k-mesh for the density of states): 99 s on 16 vCPUs (AMD EPYC)."]}}